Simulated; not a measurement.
{"formula": "Mg2NiRh5B2", "space_group": "P4/mbm", "property": "surface energy and work function", "of": {"face": "(1 1 0)", "termination": "half a plane of Ni, with MgRh2 at 0.95 Å beneath it as cut"}, "method": {"name": "r²SCAN on a slab", "program": "dft", "known_error": "In our r²SCAN tests on four faces of Fe and Ni, work functions were 0.25 to 1.0 eV too low, and Fe's mean surface energy matched measurement; other magnets' are untested."}, "notes": ["The slab was started in the crystal's magnetic order, and no other was tried at the face.", "The surface stress is rough: in our test on one face of a metal, it went from 0.8 to 1.9 N/m with the mesh and the thickness.", "The moments are sizes, for each element's outermost atoms, however deep those lie. Each is within a sphere whose radius is about 0.4 of its atom's shortest bond, so a change in that bond at the face changes the value by that alone.", "The cut leaves half of one plane on each side, and a face that ends in a whole plane can have very different values.", "The cut breaks 21.1 Mg–Rh (2.78 Å), 21.1 Ni–Rh (2.54 Å), 10.5 Rh–Rh (2.96 Å) and 5.3 Mg–B (2.58 Å) bonds per nm², for the two new faces together.", "The slab is bare and stoichiometric. A learned potential (PET-OMat) chose its cut and starting positions, from which r²SCAN relaxed it. A reconstruction may have been missed, and no other thickness was tried.", "The remaining notes are on the crystal's structure and ground state.", "r²SCAN can give a metal moments that are too large, or that the real one lacks, and can choose the wrong order."], "structure": {"cell": {"a": 9.284, "c": 2.889}, "sites": [["Mg", "4g", 0.1763, 0.6763, 0], ["Ni", "2a", 0, 0, 0], ["Rh", "2c", 0, 0.5, 0.5], ["Rh", "8j", 0.0708, 0.2142, 0.5], ["B", "4g", 0.3728, 0.8728, 0]], "relaxed_in": "r²SCAN", "starting_structure": "a calculated one from the Materials Cloud three-dimensional crystals database, as copied in the data set Massive Atomic Diversity", "slab": {"atoms": 40, "thickness_A": 13.1, "surface_cell": {"a": 2.89, "b": 13.13, "gamma": 90.0}}}, "values": {"surface_energy_J_per_m2": 2.04, "work_function_eV": 4.39, "tensile_surface_stress_averaged_over_directions_N_per_m": 1.8, "outer_atoms_move_out_from_slab_middle_A": {"Ni": -0.06}, "moment_within_spheres_of_topmost_atoms_μB": {"Ni": 1.23}, "their_moment_within_spheres_in_the_crystal_μB": {"Ni": 1.01}}, "ground_state": {"method": "r²SCAN", "program": "dft", "energy_above_hull_meV_per_atom": 0, "magnetic_order": "ferromagnetic"}, "notes_on_the_results": {"notes": ["Another cut of this face gives 2.05 J/m², as the mean of its two sides."]}, "run_times": {"this_property": ["The learned potential PET-OMat, first guess at the structure, which DFT may not use (20 atoms): 9 s on 4 vCPUs (Intel Xeon).", "The learned potential PET-OMat, screening and relaxations of candidate slabs, 4 runs: from 41 s (at most 96 atoms, 1 face) to 2.5 min (at most 96 atoms, 7 faces) on 16 vCPUs (AMD EPYC), summing to 5.5 min.", "r²SCAN relaxation in a fixed cell, 5 runs (spin-polarised, cell with vacuum, 5 steps): from 1.9 min (40 atoms, 39 k-points) to 8.6 min (60 atoms, 26 k-points) on 16 vCPUs (AMD EPYC), summing to 23 min.", "r²SCAN single point, 8 runs (spin-polarised): from 52 s (20 atoms, 950 k-points) to 7.5 min (60 atoms, 57 k-points, cell with vacuum) on 16 vCPUs (AMD EPYC), summing to 30 min.", "Together these used 16 vCPU-hours.", "These runs were for 5 cuts of its faces together."]}}